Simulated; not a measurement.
{"formula": "CsCdPdF5", "space_group": "Imma", "property": "orbital make-up of the electronic states", "method": {"name": "r²SCAN, with Löwdin's projections of the states", "program": "our DFT code", "known_error": "In our tests on 61 crystals, our DFT code and VASP agreed within 0.05 eV on a centre and 1 point on a share nine times in ten, but another choice of orbitals often changes a share by 10 to 60% of itself, and typically moves a centre by 0.1 eV, or by 0.3 for an early metal's d and 0.7 for a metal's p."}, "notes": ["Our DFT code projects the states on free atoms' orbitals, made orthogonal by Löwdin's method, and our own script averages over energy, so counts and shares are approximate.", "A shell's centre is the mean energy of the middle 80% of its filled states, over all its element's atoms, and its marks are the means around their 10% and 90% points. Its count includes its share of the bonds, so a formally empty shell has one too.", "What a shell has below the lowest energy that is counted, as in the 2s bands of N, O and F, is left out, so its count can be short.", "In our tests against measurement (in arXiv:1505.05245 and arXiv:2007.11150), r²SCAN put the d states of Zn and Cd 1.6 to 3.2 eV too high.", "Energies are from the valence-band top, and states are counted down to −12 eV, or −17 for Cs 5p and Cd 4d. A shell may have gaps between its marks, so its centre is a mean and needn't be a level. Weight in a distant band can pull a mark far out, and the centre too.", "The shares of the highest filled and the lowest empty state are means over any states that are degenerate with them. Those within 0.3 eV can differ, since a flatter band nearby can outweigh that state.", "The rest of the states lies in shells that aren't named, such as most elements' outer s, or in no orbital, as between the atoms. Most metals' empty p shells aren't projected on, so their neighbours' counts and shares take in part of that weight.", "The empty d shell of Cs isn't projected on, so the other atoms' shares take in part of that weight.", "These states are calculated without spin–orbit coupling, which would split Cs 5p.", "The remaining notes are on the crystal's structure and ground state.", "In our tests on compounds of Rh, Ir, Pd, Pt or Au with oxygen or a halogen, the gap in r²SCAN was typically 30 to 50% narrower than HSE06's, which may itself be too wide."], "values": {"filled_shells": {"Cs 5p": {"electrons_per_atom": 6.0, "centre_eV": -7.18, "lower_mark_eV": -7.7, "upper_mark_eV": -5.9}, "Cd 4d": {"electrons_per_atom": 9.9, "centre_eV": -7.34, "lower_mark_eV": -8.0, "upper_mark_eV": -4.7}, "Pd 4d": {"electrons_per_atom": 8.4, "centre_eV": -2.06, "lower_mark_eV": -5.9, "upper_mark_eV": -0.8}, "F 2p": {"electrons_per_atom": 5.7, "centre_eV": -4.55, "lower_mark_eV": -6.8, "upper_mark_eV": -2.8}}, "shares_within_0.3_eV_of_the_valence_band_top_percent": {"Pd 4d": 84, "F 2p": 10, "the rest": 6}, "shares_within_0.3_eV_of_the_conduction_band_bottom_percent": {"Pd 4d": 62, "F 2p": 31, "the rest": 7}, "shares_of_the_highest_filled_state_percent": {"Pd 4d": 82, "F 2p": 11, "the rest": 6}, "shares_of_the_lowest_empty_state_percent": {"Pd 4d": 66, "F 2p": 28, "the rest": 6}}, "structure": {"cell": {"a": 6.645, "b": 7.973, "c": 10.79}, "sites": [["Cs", "4e", 0, 0.25, 0.6086], ["Cd", "4a", 0, 0, 0], ["Pd", "4c", 0.25, 0.25, 0.25], ["F", "4e", 0, 0.25, 0.9124], ["F", "16j", 0.2415, 0.0752, 0.3791]], "relaxed_in": "r²SCAN", "starting_structure": "a calculated one, made by putting other elements into a structure from the Materials Project or the Crystallography Open Database and relaxing it with the learned potential PET-OMat"}, "ground_state": {"method": "r²SCAN", "program": "our DFT code", "energy_above_hull_meV_per_atom": 20, "magnetic_order": "none"}, "notes_on_the_results": {"notes": ["The highest energy at which Cs 5p holds most of the states is −6.95 eV, with no empty range between that and the next filled states."]}, "run_times": {"this_property": ["Our DFT code, r²SCAN single point with density of states (16 atoms, 5×5×5 k-mesh, 11×11×11 k-mesh for the density of states): 58 s on 16 vCPUs (Intel Xeon)."]}}